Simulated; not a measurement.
{"formula": "CaRuO4F", "space_group": "C2/m", "property": "refractive index and optical absorption", "method": {"name": "r²SCAN by independent particles, moved to HSE06's gap, without excitons, local fields, phonons or spin–orbit coupling", "program": "dft", "known_error": "We have no test on magnets, and in our tests on 54 other crystals with direct gaps over 1.2 eV, it missed the refractive index measured below the gap by 3% on average."}, "notes": ["The onsets share the error of HSE06's gap. In our one test on a magnet of a 4d or 5d metal HSE06's gap was about 2 eV wider than the measured one, and in 44 magnetic insulators of 3d metals it missed by 0.7 eV on average.", "Coordinates of k are in the reciprocal axes of the conventional cell.", "The remaining notes are on the crystal's structure and ground state.", "r²SCAN can choose the wrong magnetic order, or give one to a crystal that really has none."], "caution": "Some of these results are doubtful; see the notes after them.", "values": {"refractive_index_at_long_wavelengths": 1.95, "electronic_permittivity": 3.82, "refractive_index_at_589_nm": 2.07, "refractive_index_at_589_nm_by_polarisation": {"along b": 1.94, "at 5° from a": 2.07, "nearly perpendicular to the ab plane": 2.18}, "birefringence_at_long_wavelengths": 0.129, "birefringence_at_589_nm": 0.248, "abbe_number": null, "onset_of_direct_absorption_at_1_per_μm_eV": 1.65, "onset_above_band_gap_eV": 0.03, "onset_of_direct_absorption_at_10_per_μm_eV": 2.53, "direct_absorption_at_589_nm_per_μm": 0.49, "efficiency_of_an_ideal_solar_cell_0.5_μm_thick_by_direct_absorption_percent": 12.6}, "structure": {"cell": {"a": 9.287, "b": 7.473, "c": 6.97, "beta": 104.52}, "sites": [["Ca", "4i", 0.1861, 0, 0.1093], ["Ru", "4i", 0.3532, 0, 0.7193], ["O", "4i", 0.2385, 0, 0.4872], ["O", "4i", 0.4596, 0, 0.2606], ["O", "8j", 0.187, 0.3191, 0.146], ["F", "4i", 0.0294, 0, 0.8221]], "relaxed_in": "r²SCAN", "starting_structure": "a calculated one from the Alexandria database"}, "ground_state": {"method": "r²SCAN", "program": "dft", "energy_above_hull_meV_per_atom": 152, "magnetic_order": "antiferromagnetic"}, "notes_on_the_results": {"notes": ["Every transition is moved up by 1.37 eV, which makes the least direct gap 1.64 eV, as in HSE06. The band gap in HSE06 is 1.62 eV, and without phonons nothing is absorbed between the two.", "The transition across r²SCAN's least direct gap, at the zone-boundary point k = (0, 0, 0.5), is forbidden or nearly so: its Kane energy 2|p|²/m is under 0.01 eV. No transition at that point up to 3.0 eV higher has a mean Kane energy of 1 eV.", "Some polarisation reaches 1 per μm at 1.64 eV, and at 1.77 eV all of them do, a spread of 0.13 eV. The first polarisation lies along b and the last at 23° from a, 90° apart.", "Up to 9 eV, the mean ε₂, smoothed by 0.1 eV, has 6 peaks, of which the lowest in energy and the most prominent are 0.34 at 1.8 eV, 5.1 at 4.9 eV, 4.5 at 6.8 eV and 5.0 at 8.6 eV.", "Light of 589 nm lies above the direct gap, so the index there is the real part of a complex one, which we haven't tested and which can change fast with the wavelength. The mean index rises by 0.4663 from 656 to 486 nm, for an Abbe number of 2.3, which doesn't count, since the crystal absorbs at or near those wavelengths.", "Sunlight (AM1.5G) offers 24.9 mA/cm² above the band gap of 1.62 eV, of which a film 500 nm thick on a mirror, with no reflection at its front, absorbs 10.5. With only the radiative loss of a perfect absorber with that gap, a film's efficiency would be 12.6%. That is as uncertain as the absorption near the edge.", "The shift exceeds the gap that it corrects, so the strength of the absorption near the edge is uncertain. Where that absorption is strong, the index is uncertain too, even at long wavelengths. In a magnet one shift for all transitions is crude, and those within an ion's own shell, which colour many such crystals, are missing.", "The remaining notes are on the crystal's structure and ground state.", "Against the structure on which the magnetic orders were first compared, the lowest one's relaxation strains the crystal by up to 1.8% and shifts atoms by up to 0.10 Å.", "Without a U, the gap in r²SCAN of a compound with moments on an open d shell can be several times too narrow.", "The ground state leaves out spin–orbit coupling, which is strong on Ru, and can change or remove the moments, and with them the order and any gap."]}, "run_times": {"this_property": ["HSE06 single point with band energies (14 atoms, 30 k-points, bands at 5 k-points, spin-polarised): 41 s on 16 vCPUs (AMD EPYC).", "r²SCAN single point with independent-particle optics (14 atoms, 192 k-points, 48-point k-mesh for the optics, 125 bands, k·p interpolation between the k-points, spin-polarised): 44 s on 16 vCPUs (AMD EPYC).", "r²SCAN single point with independent-particle optics (14 atoms, 192 k-points, 1 k-point for the optics, 37 empty bands, spin-polarised): 65 s on 16 vCPUs (AMD EPYC).", "Together these used 40 vCPU-minutes."]}}